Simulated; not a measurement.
{"formula": "C10H10N4S", "space_group": "P-1", "property": "effective masses", "method": {"name": "r²SCAN+rVV10 without spin–orbit coupling or phonons, as the bare bands' conductivity masses, averaged over each edge's carriers at 300 K", "program": "The DFT code and BoltzTraP2 26.3.1"}, "notes": ["A carrier's mass is the harmonic mean over directions.", "The distance to the next band is the least at one k-point, among the states within 0.1 eV of the edge.", "Coordinates of k are in the reciprocal axes of the conventional cell.", "The remaining notes are on the crystal's structure and ground state.", "In a crystal of molecules, the gap in r²SCAN+rVV10 was typically 35 to 45% narrower than by G₀W₀ in our tests."], "caution": "Some of these results are doubtful; see the notes after them.", "values": {"electron_mass_mₑ": 2.8, "electron_masses_by_direction_mₑ": {"at 27° from [110]": 1.8, "at 28° from [1−10]": 3.6, "at 7° from [011]": 4.8}, "electron_density_of_states_mass_mₑ": 2.7, "effective_density_of_conduction_states_at_300_K_per_cm3": 1.1e+20, "conduction_bottom_at": "zone-boundary point k = (0.5, 0, 0)", "distance_to_the_next_conduction_band_eV": 0.32, "hole_mass_mₑ": 3.2, "hole_masses_by_direction_mₑ": {"at 7° from [01−1]": 1.4, "at 12° from [111]": 6.7, "at 12° from [1−10]": 10}, "hole_density_of_states_mass_mₑ": 5.2, "effective_density_of_valence_states_at_300_K_per_cm3": 3e+20, "valence_top_at": "zone-boundary point k = (0.5, 0.5, 0)", "distance_to_the_next_valence_band_eV": 0.13}, "structure": {"cell": {"a": 6.784, "b": 7.283, "c": 10.751, "alpha": 77.65, "beta": 87.13, "gamma": 70.26}, "sites": [["C", "2i", 0.0225, 0.2489, -0.0021], ["C", "2i", 0.0248, 0.5432, 0.2137], ["C", "2i", 0.0717, 0.8317, 0.8886], ["C", "2i", 0.0948, 0.8175, 0.4009], ["C", "2i", 0.109, 0.6215, 0.1031], ["C", "2i", 0.1909, 0.4067, 0.7753], ["C", "2i", 0.24, 0.2001, 0.9866], ["C", "2i", 0.2403, 0.9919, 0.6436], ["C", "2i", 0.3233, 0.7359, 0.387], ["C", "2i", 0.323, 0.278, 0.8758], ["H", "2i", 0.1254, 0.4412, 0.2919], ["H", "2i", 0.2417, 0.7868, 0.8865], ["H", "2i", 0.2538, 0.4709, 0.6887], ["H", "2i", 0.2777, 0.5807, 0.0939], ["H", "2i", 0.3262, 0.1343, 0.4659], ["H", "2i", 0.3414, 0.1037, 0.0662], ["H", "2i", 0.363, 0.6249, 0.3272], ["H", "2i", 0.3845, 0.8543, 0.3424], ["H", "2i", 0.3955, 0.6652, 0.4811], ["H", "2i", 0.4916, 0.2385, 0.8676], ["N", "2i", 0.0094, 0.2388, 0.5022], ["N", "2i", 0.0383, 0.0331, 0.6893], ["N", "2i", 0.0476, 0.0461, 0.2038], ["N", "2i", 0.2128, 0.1233, 0.5319], ["S", "2i", 0.4687, 0.8206, 0.704]], "relaxed_in": "r²SCAN+rVV10", "starting_structure": "a measured one from the Crystallography Open Database"}, "ground_state": {"method": "r²SCAN+rVV10", "program": "dft", "energy_above_hull_meV_per_atom": 248, "magnetic_order": "none"}, "notes_on_the_results": {"notes": ["The remaining notes are on the crystal's structure and ground state.", "Its volume ends 7% smaller than in the measured structure from which it began. The calculation leaves out thermal and zero-point expansion."], "on_the_method": {"known_error": "We have no test on crystals of molecules or on bands as narrow as its holes', whose masses depend strongly on the functional, and whose real carriers often hop as small polarons."}}, "run_times": {"this_property": ["r²SCAN+rVV10 single point with band energies, 5 runs (50 atoms, 24 k-points): from 17 s (bands at 61 k-points) to 57 s (bands at 320 k-points) on 16 vCPUs, summing to 2.7 min.", "BoltzTraP2, band interpolation and Boltzmann transport (50 atoms, 5 bands, 586 irreducible k-points): 8 s on 4 vCPUs (AMD EPYC).", "Together these used 44 vCPU-minutes."]}}